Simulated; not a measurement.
{"formula": "PtAg5Au4", "space_group": "P4/mmm", "property": "Mössbauer parameters", "of": {"nucleus": "197Au"}, "method": {"name": "r²SCAN", "program": "dft", "known_error": "Those of linear gold(I) were 11 to 38% too small, and those of square-planar gold(III) up to 1.9 mm/s off, most of all where the measured one is near zero."}, "notes": ["Spin–orbit coupling is left out, which can move the gradients at and beside Pt and Au. In our tests it moved some heavy elements' by next to nothing, and Bi's in Bi₂Se₃ by over half."], "caution": "Some of these results are doubtful; see the notes after them.", "values": {"sites": {"Au1": {"isomer_shift_mm_per_s": null, "quadrupole_splitting_mm_per_s": 0.7, "Vzz_1e21_V_per_m2": 6.6, "asymmetry": 0, "Vzz_axis": "along c"}, "Au2": {"isomer_shift_mm_per_s": null, "quadrupole_splitting_mm_per_s": 0.75, "Vzz_1e21_V_per_m2": 7.03, "asymmetry": 0, "Vzz_axis": "along c"}}}, "structure": {"cell": {"a": 2.859, "c": 20.917}, "sites": [["Pt", "1a", 0, 0, 0], ["Ag", "1d", 0.5, 0.5, 0.5], ["Ag", "2h", 0.5, 0.5, 0.0958], ["Ag", "2h", 0.5, 0.5, 0.2977], ["Au", "2g", 0, 0, 0.1967], ["Au", "2g", 0, 0, 0.3989]], "relaxed_in": "r²SCAN", "starting_structure": "a calculated one from the Alexandria database"}, "ground_state": {"method": "r²SCAN", "program": "dft", "energy_above_hull_meV_per_atom": 16, "magnetic_order": "none"}, "notes_on_the_results": {"notes": ["The parameters are for atoms at rest. Velocities are for the γ ray of 77.3 keV. The splitting has the sign of eQVzz, for the ground level's tabulated quadrupole moment Q of +547 mb (Stone, IAEA, INDC(NDS)-0833, 2021). A site's number counts its element's sites in the structure's order.", "At Au1 the isomer shift comes out as +0.58 mm/s.", "At Au1, a coarser mesh of k-points changes the quadrupole splitting by 0.04 mm/s.", "At Au2 the isomer shift comes out as +0.68 mm/s.", "By Löwdin's projections in the DFT code, Au1's d orbitals hold 9.79 electrons, and dxy + dx²−y² − (dxz + dyz)/2 − dz² is −0.02, with z along the axis of Vzz; Au2's d orbitals hold 9.79 electrons, and dxy + dx²−y² − (dxz + dyz)/2 − dz² is −0.02, with z along the axis of Vzz. These counts move charge from anions to cations, so they compare only between sites with like neighbours, and to about 0.03 electron. A positive imbalance makes Vzz more positive, but uneven p orbitals, which aren't counted, often outweigh it.", "The isomer shift is against a source in Pt, from the density at the nucleus by a straight line that is fitted to the measured shifts of 12 sites. It misses those by nearly a fifth of their range, so the shift isn't given as a value."]}, "run_times": {"this_property": ["r²SCAN single point with electric field gradients (10 atoms, 2,352 k-points): 2.0 min on 4 vCPUs (Intel Xeon).", "r²SCAN single point with electric field gradients on a coarser k-mesh as a check (10 atoms, 1,156 k-points): 54 s on 4 vCPUs (Intel Xeon).", "r²SCAN single point (10 atoms, 576 k-points): 35 s on 4 vCPUs (AMD EPYC).", "Together these used 14 vCPU-minutes."]}}